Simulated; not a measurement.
{"series": "XPS lines: F at the O vacancy of amorphous InGa₃Zn₂O₈ in a stack of amorphous HfO₂ on amorphous InGa₃Zn₂O₈, by its depth at interface 1, amorphous InGa₃Zn₂O₈ under amorphous HfO₂", "what_changes": "its depth, and with it the local bonds and strain, which differ from site to site. The atom with the hole differs too, as each member says", "about": "These values are gathered from the members' own records, and the series may have further members that aren't given here. A pair of members is compared in the methods that have both. The methods disagree on it if two put it in opposite orders, each by more than any stated margin, and it's otherwise too close to tell if one is within that margin. Signs are counted likewise. A percentage is null where the mean size is within the margin. Agreement between methods doesn't show that they're right.", "quantities": [{"quantity": "the added atom's F 1s binding energy from the valence edge of amorphous InGa₃Zn₂O₈, in eV, with the defect in charge +1", "methods_and_checks": ["XPS binding energies by ΔSCF in VASP 6.6.1, with plane waves to 420 eV and PAW potentials, in the screened hybrid HSE06, the meta-GGA r²SCAN and the GGA PBEsol, each self-consistent. A binding energy is the total energy with one core electron taken from one atom, less the ground state's, with the atoms held. The valence electrons relax about the hole. The hole is spherical and has no spin, and the other core electrons are frozen, so there are no multiplets, spin–orbit splittings, satellites or widths. The structures were relaxed beforehand in our DFT code's HSE06. The runs have the one k-point (¼, ¼, ¼). The electron leaves the cell, and the hole's periodic images are removed by this study's own solution of Komsa and Pasquarello's model, with the layers' calculated optical permittivities. That leaves a lone hole at its nearest interface, with the thick layer on each side going on for ever, and with any layer of under 8.5 Å between them as it is. No layer has free carriers. The defect has the lowest form that a search found near its site, from starts that were built by rule or proposed by learned potentials. It's named as it was built, and its bonds show what it became. Only a few of the added and near atoms have a hole. Most near ones were picked for a bond to an added atom or for the largest change of their potential in our DFT code, so they aren't typical. Each charge has the spin that a search for lower electronic states found in our DFT code, and keeps it with the hole. Of the charges that stayed at the defect, those given are up to three that HSE06 has lowest as the Fermi level crosses the upper half of the gap of amorphous InGa₃Zn₂O₈, with the one at its top, and the neutral one of a bare O vacancy. None under −4 was tried, and those over +4 only for some impurities and added protons. The defect's own images are removed by that model too, with static permittivities, and its cell is lined up with the clean stack at the far atoms. Each binding energy is calculated as a difference from the same line in a gas, and put on an absolute scale by the measured F 1s at 694.23 eV in HF (as given in Huang, J. Chem. Theory Comput., 20, 7990, 2024). A shift uses no measured value. The valence edge of amorphous InGa₃Zn₂O₈ is its bulk's, at the layer's middle in the clean stack, in each functional's own bands, and a crystal's includes spin–orbit coupling. Its distance from this cell's last filled level is our DFT code's, with r²SCAN's for PBEsol. A measurement from the Fermi level is higher by that level's height over the edge. Against measurements, this study's HSE06 values (r²SCAN's at metals) were off on average by 0.32 eV (28.4%) in 55 shifts of atoms at interfaces or defects (with the right sign in 50 of the 51 of 0.3 eV or more), 0.33 eV (12.1%) in 16 shifts between layers (with the right sign in 16 of the 16 of 0.3 eV or more) and 0.42 eV (42% of a typical shift of 1 eV) in 38 lines counted from another element's or from a metal's Fermi level. Our marks are 25% with nine right signs in ten for each of the first two groups, and 0.5 eV for the third. By those, the first misses. Without GeO₂'s values, whose miss led us to change Ge's PAW file, the first group was 0.29 eV (26.6%) off, and the first misses. 49 more measured values have no calculated one. A measured peak's assignment to a bonding is itself often inferred, and some were measured on another shell, as Ga's and Ge's 3d. As a test of the frozen core, HSE06's shifts between gas molecules were set against all-electron ΔSCF in PySCF: F 1s was, on average over 9 shifts, 0.05 eV (3%) off, mostly too large. Each value is one atom's, in one small model, and atoms of one bonding differ by a few tenths of an eV in a glass. The core is frozen but for the hole."], "members": [{"member": "a vacancy of O, with F (built at O257), 0.8 Å into the amorphous InGa₃Zn₂O₈ from interface 1: F261, added, with bonds to one Ga, one Hf and one Zn", "note": "With the defect in charge +1, 5 bonds beyond the defect's own atoms have formed or broken, so the changes include a rearrangement of the stack.", "HSE06": 683.37, "r²SCAN": 684.22, "PBEsol": 684.28}, {"member": "a vacancy of O, with F (built at O213), 1.1 Å into the amorphous InGa₃Zn₂O₈ from interface 1: F261, added, with bonds to one Hf", "note": "With the defect in charge +1, 21 bonds beyond the defect's own atoms have formed or broken, so the changes include a rearrangement of the stack.", "HSE06": 681.69, "r²SCAN": 682.56, "PBEsol": 682.71}], "agreement": {"margin": 0.1, "all methods": {"on_each_member's_sign": {"agree": 2, "disagree": 0}, "on_each_pair's_order": {"agree": 1, "disagree": 0}}, "r²SCAN against HSE06": {"on_each_member's_sign": {"agree": 2, "disagree": 0}, "on_each_pair's_order": {"agree": 1, "disagree": 0}, "mean_difference": 0.86, "mean_absolute_difference_as_percent_of_the_mean_size": 0.1, "mean_absolute_difference_in_changes_between_members_as_percent_of_their_mean_size": 1.2}, "PBEsol against HSE06": {"on_each_member's_sign": {"agree": 2, "disagree": 0}, "on_each_pair's_order": {"agree": 1, "disagree": 0}, "mean_difference": 0.965, "mean_absolute_difference_as_percent_of_the_mean_size": 0.1, "mean_absolute_difference_in_changes_between_members_as_percent_of_their_mean_size": 6.5}}}, {"quantity": "the change that the defect makes in an atom's Ga 2p binding energy, in eV, with the defect in charge +1", "methods_and_checks": ["XPS binding energies by ΔSCF in VASP 6.6.1, with plane waves to 420 eV and PAW potentials, in the screened hybrid HSE06, the meta-GGA r²SCAN and the GGA PBEsol, each self-consistent. A binding energy is the total energy with one core electron taken from one atom, less the ground state's, with the atoms held. The valence electrons relax about the hole. The hole is spherical and has no spin, and the other core electrons are frozen, so there are no multiplets, spin–orbit splittings, satellites or widths. The structures were relaxed beforehand in our DFT code's HSE06. The runs have the one k-point (¼, ¼, ¼). The electron leaves the cell, and the hole's periodic images are removed by this study's own solution of Komsa and Pasquarello's model, with the layers' calculated optical permittivities. That leaves a lone hole at its nearest interface, with the thick layer on each side going on for ever, and with any layer of under 8.5 Å between them as it is. No layer has free carriers. The defect has the lowest form that a search found near its site, from starts that were built by rule or proposed by learned potentials. It's named as it was built, and its bonds show what it became. Only a few of the added and near atoms have a hole. Most near ones were picked for a bond to an added atom or for the largest change of their potential in our DFT code, so they aren't typical. Each charge has the spin that a search for lower electronic states found in our DFT code, and keeps it with the hole. Of the charges that stayed at the defect, those given are up to three that HSE06 has lowest as the Fermi level crosses the upper half of the gap of amorphous InGa₃Zn₂O₈, with the one at its top, and the neutral one of a bare O vacancy. None under −4 was tried, and those over +4 only for some impurities and added protons. The defect's own images are removed by that model too, with static permittivities, and its cell is lined up with the clean stack at the far atoms. Each binding energy is calculated as a difference from the same line in a gas. A shift uses no measured value. The valence edge of amorphous InGa₃Zn₂O₈ is its bulk's, at the layer's middle in the clean stack, in each functional's own bands, and a crystal's includes spin–orbit coupling. Its distance from this cell's last filled level is our DFT code's, with r²SCAN's for PBEsol. A measurement from the Fermi level is higher by that level's height over the edge. Against measurements, this study's HSE06 values (r²SCAN's at metals) were off on average by 0.32 eV (28.4%) in 55 shifts of atoms at interfaces or defects (with the right sign in 50 of the 51 of 0.3 eV or more), 0.33 eV (12.1%) in 16 shifts between layers (with the right sign in 16 of the 16 of 0.3 eV or more) and 0.42 eV (42% of a typical shift of 1 eV) in 38 lines counted from another element's or from a metal's Fermi level. Our marks are 25% with nine right signs in ten for each of the first two groups, and 0.5 eV for the third. By those, the first misses. Without GeO₂'s values, whose miss led us to change Ge's PAW file, the first group was 0.29 eV (26.6%) off, and the first misses. 49 more measured values have no calculated one. A measured peak's assignment to a bonding is itself often inferred, and some were measured on another shell, as Ga's and Ge's 3d. Of the shifts in the first two groups, Ga's 6 were 0.39 eV (55%) off, too small. As a test of the frozen core, HSE06's shifts between gas molecules were set against all-electron ΔSCF in PySCF: Ga 2p was, on average over 2 shifts, 0.08 eV (5%) too large. Each value is one atom's, in one small model, and atoms of one bonding differ by a few tenths of an eV in a glass. The core is frozen but for the hole."], "members": [{"member": "a vacancy of O, with F (built at O257), 0.8 Å into the amorphous InGa₃Zn₂O₈ from interface 1: Ga11, bonded to the added F, with bonds to three O and one F", "note": "With the defect in charge +1, 5 bonds beyond the defect's own atoms have formed or broken, so the changes include a rearrangement of the stack.", "HSE06": 0.83, "r²SCAN": 0.79, "PBEsol": 0.72}, {"member": "a vacancy of O, with F (built at O213), 1.1 Å into the amorphous InGa₃Zn₂O₈ from interface 1: Ga21, 2.8 Å from the defect's centre, with bonds to four O", "note": "With the defect in charge +1, 21 bonds beyond the defect's own atoms have formed or broken, so the changes include a rearrangement of the stack.", "HSE06": 0.46, "r²SCAN": 0.45, "PBEsol": 0.45}], "agreement": {"margin": 0.1, "all methods": {"on_each_member's_sign": {"agree": 2, "disagree": 0}, "on_each_pair's_order": {"agree": 1, "disagree": 0}}, "r²SCAN against HSE06": {"on_each_member's_sign": {"agree": 2, "disagree": 0}, "on_each_pair's_order": {"agree": 1, "disagree": 0}, "mean_difference": -0.025, "mean_absolute_difference_as_percent_of_the_mean_size": 3.9, "mean_absolute_difference_in_changes_between_members_as_percent_of_their_mean_size": 8.1}, "PBEsol against HSE06": {"on_each_member's_sign": {"agree": 2, "disagree": 0}, "on_each_pair's_order": {"agree": 1, "disagree": 0}, "mean_difference": -0.06, "mean_absolute_difference_as_percent_of_the_mean_size": 9.3, "mean_absolute_difference_in_changes_between_members_as_percent_of_their_mean_size": 27.0}}}, {"quantity": "the change that the defect makes in an atom's O 1s binding energy, in eV, with the defect in charge +1", "methods_and_checks": ["XPS binding energies by ΔSCF in VASP 6.6.1, with plane waves to 420 eV and PAW potentials, in the screened hybrid HSE06, the meta-GGA r²SCAN and the GGA PBEsol, each self-consistent. A binding energy is the total energy with one core electron taken from one atom, less the ground state's, with the atoms held. The valence electrons relax about the hole. The hole is spherical and has no spin, and the other core electrons are frozen, so there are no multiplets, spin–orbit splittings, satellites or widths. The structures were relaxed beforehand in our DFT code's HSE06. The runs have the one k-point (¼, ¼, ¼). The electron leaves the cell, and the hole's periodic images are removed by this study's own solution of Komsa and Pasquarello's model, with the layers' calculated optical permittivities. That leaves a lone hole at its nearest interface, with the thick layer on each side going on for ever, and with any layer of under 8.5 Å between them as it is. No layer has free carriers. The defect has the lowest form that a search found near its site, from starts that were built by rule or proposed by learned potentials. It's named as it was built, and its bonds show what it became. Only a few of the added and near atoms have a hole. Most near ones were picked for a bond to an added atom or for the largest change of their potential in our DFT code, so they aren't typical. Each charge has the spin that a search for lower electronic states found in our DFT code, and keeps it with the hole. Of the charges that stayed at the defect, those given are up to three that HSE06 has lowest as the Fermi level crosses the upper half of the gap of amorphous InGa₃Zn₂O₈, with the one at its top, and the neutral one of a bare O vacancy. None under −4 was tried, and those over +4 only for some impurities and added protons. The defect's own images are removed by that model too, with static permittivities, and its cell is lined up with the clean stack at the far atoms. Each binding energy is calculated as a difference from the same line in a gas, and put on an absolute scale by the measured O 1s at 539.9 eV in H₂O (as given in Huang, J. Chem. Theory Comput., 20, 7990, 2024). A shift uses no measured value. The valence edge of amorphous InGa₃Zn₂O₈ is its bulk's, at the layer's middle in the clean stack, in each functional's own bands, and a crystal's includes spin–orbit coupling. Its distance from this cell's last filled level is our DFT code's, with r²SCAN's for PBEsol. A measurement from the Fermi level is higher by that level's height over the edge. Against measurements, this study's HSE06 values (r²SCAN's at metals) were off on average by 0.32 eV (28.4%) in 55 shifts of atoms at interfaces or defects (with the right sign in 50 of the 51 of 0.3 eV or more), 0.33 eV (12.1%) in 16 shifts between layers (with the right sign in 16 of the 16 of 0.3 eV or more) and 0.42 eV (42% of a typical shift of 1 eV) in 38 lines counted from another element's or from a metal's Fermi level. Our marks are 25% with nine right signs in ten for each of the first two groups, and 0.5 eV for the third. By those, the first misses. Without GeO₂'s values, whose miss led us to change Ge's PAW file, the first group was 0.29 eV (26.6%) off, and the first misses. 49 more measured values have no calculated one. A measured peak's assignment to a bonding is itself often inferred, and some were measured on another shell, as Ga's and Ge's 3d. Of the shifts in the first two groups, O's 12 were 0.50 eV (32.1%) off. As a test of the frozen core, HSE06's shifts between gas molecules were set against all-electron ΔSCF in PySCF: O 1s was, on average over 15 shifts, 0.02 eV (1%) off. Each value is one atom's, in one small model, and atoms of one bonding differ by a few tenths of an eV in a glass. The core is frozen but for the hole."], "members": [{"member": "a vacancy of O, with F (built at O257), 0.8 Å into the amorphous InGa₃Zn₂O₈ from interface 1: O191, 3.0 Å from the defect's centre, with bonds to one Ga, one In and one Zn", "note": "With the defect in charge +1, 5 bonds beyond the defect's own atoms have formed or broken, so the changes include a rearrangement of the stack.", "HSE06": 0.43, "r²SCAN": 0.42, "PBEsol": 0.38}, {"member": "a vacancy of O, with F (built at O213), 1.1 Å into the amorphous InGa₃Zn₂O₈ from interface 1: O197, 2.9 Å from the defect's centre, with bonds to three Ga", "note": "With the defect in charge +1, 21 bonds beyond the defect's own atoms have formed or broken, so the changes include a rearrangement of the stack.", "HSE06": 1.01, "r²SCAN": 0.97, "PBEsol": 0.92}], "agreement": {"margin": 0.1, "all methods": {"on_each_member's_sign": {"agree": 2, "disagree": 0}, "on_each_pair's_order": {"agree": 1, "disagree": 0}}, "r²SCAN against HSE06": {"on_each_member's_sign": {"agree": 2, "disagree": 0}, "on_each_pair's_order": {"agree": 1, "disagree": 0}, "mean_difference": -0.025, "mean_absolute_difference_as_percent_of_the_mean_size": 3.5, "mean_absolute_difference_in_changes_between_members_as_percent_of_their_mean_size": 5.2}, "PBEsol against HSE06": {"on_each_member's_sign": {"agree": 2, "disagree": 0}, "on_each_pair's_order": {"agree": 1, "disagree": 0}, "mean_difference": -0.07, "mean_absolute_difference_as_percent_of_the_mean_size": 9.7, "mean_absolute_difference_in_changes_between_members_as_percent_of_their_mean_size": 6.9}}}]}